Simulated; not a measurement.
{"formula": "La2MgMoO6", "space_group": "P-1", "property": "magnetic ground state among collinear orders", "method": {"name": "r²SCAN+U (U = 2.7 eV on Mo)", "program": "dft", "known_error": "On oxides and halides with a U in our tests, it told rightly whether a magnet has a net moment or is an antiferromagnet in 158 of 184, missed measured ordered moments by 0.3 μB on average, and gave an order to 10 of 11 that really have none. Its competing phases and elements may have used one too. Put on one zero, their energies agreed within 0.13 meV per atom in nine of ten, but about one magnetic run in fifty ended in another state."}, "notes": ["The moments are spins alone, and a site's is that within a sphere whose radius is about 0.4 of its atom's shortest bond. That holds only a third to three quarters of a 4d or 5d ion's spin.", "A label such as O3 counts that element's sites, in the structure's order.", "The gap in r²SCAN+U may be too narrow, but a U on Mo or W can also open a gap in a crystal that is really a metal."], "caution": "Some of these results are doubtful; see the notes after them.", "values": {"magnetic_order": "antiferromagnetic", "kind_of_order_is_decided_in_this_method": true, "net_moment_μB_per_formula_unit": 0.0, "site_moments_μB": {"Mo": [1.07, -1.07], "O3": [0.04, -0.04]}, "list_of_orders": [{"order": "the ground state's order (spins opposed in 1/3 of the Mo–Mo pairs at 5.60 Å, all at 5.62 Å and all at 5.70 Å)", "energy_meV_per_magnetic_atom": -5.5}, {"order": "spins opposed in 2/3 of the Mo–Mo pairs at 5.60 Å, all at 5.62 Å and none at 5.70 Å", "energy_meV_per_magnetic_atom": -4.0}, {"order": "spins opposed in all of the Mo–Mo pairs at 5.60 Å, none at 5.62 Å and half at 5.70 Å", "energy_meV_per_magnetic_atom": -3.5}, {"order": "spins opposed in 2/3 of the Mo–Mo pairs at 5.60 Å, none at 5.62 Å and half at 5.70 Å", "energy_meV_per_magnetic_atom": -2.3}, {"order": "parallel spins", "energy_meV_per_magnetic_atom": 0}]}, "structure": {"cell": {"a": 5.607, "b": 5.604, "c": 5.598, "alpha": 90.17, "beta": 118.8, "gamma": 119.79}, "sites": [["La", "2i", 0.4898, 0.7377, 0.2357], ["Mg", "1a", 0, 0, 0], ["Mo", "1g", 0, 0.5, 0.5], ["O", "2i", 0.0138, 0.6993, 0.8088], ["O", "2i", 0.0888, 0.8392, 0.3488], ["O", "2i", 0.4966, 0.3063, 0.1987]], "relaxed_in": "r²SCAN+U (U = 2.7 eV on Mo)", "starting_structure": "a calculated one from the Alexandria database"}, "ground_state": {"method": "r²SCAN+U", "program": "dft", "energy_above_hull_meV_per_atom": 0}, "notes_on_the_results": {"notes": ["By their coarse meshes of k-points, the list's energies can be several meV off.", "Learned potentials relaxed some other structures of this formula and put them higher, and DFT didn't calculate them, so one may still be lower.", "Spins are opposed in 1/3 of the Mo–Mo pairs at 5.60 Å and in all at 5.62 Å. The spins form alternating (100) layers, 4.0 Å apart.", "This is the lowest state found from nine collinear starts. The list's distances and energies, per Mo, are from rougher runs with fewer k-points, on the structure relaxed from parallel spins. With the full k-points, and relaxed only where that promised a gain, this state lies 5.5 meV per Mo below parallel spins. Relaxing this order promised next to no gain, so its structure is the one to which the parallel start relaxed. The list leaves out further states, from −1.6 up.", "The electrons with a U may settle in several states, and this is the lowest that a search found in this cell."]}}